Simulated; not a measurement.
{"formula": "CrSbO4", "space_group": "I-4m2", "property": "refractive index and optical absorption", "method": {"name": "r²SCAN+U by independent particles, moved to HSE06's gap, without excitons, local fields, phonons or spin–orbit coupling", "program": "dft", "known_error": "We have no test on magnets, and in our tests on 54 other crystals with direct gaps over 1.2 eV, it missed the refractive index measured below the gap by 3% on average."}, "notes": ["In a magnet one shift for all transitions is crude, and those within an ion's own shell, which colour many such crystals, are missing. If p, d or f levels of Sb form a band edge, spin–orbit coupling mixes them, which can brighten a weak or forbidden transition, though not one that parity forbids, and can shrink the spread between polarisations.", "The onsets share the error of HSE06's gap. In our tests on 44 magnetic insulators of 3d metals, HSE06 missed the measured gap, mostly an edge of absorption, by 0.7 eV on average, and was usually too wide.", "The remaining notes are on the crystal's structure and ground state.", "In our tests on oxides, the gap in r²SCAN with a U missed measured ones by 0.5 eV on average, and was about as often too wide as too narrow.", "r²SCAN+U can choose the wrong magnetic order, or give one to a crystal that really has none."], "structure": {"cell": {"a": 3.913, "c": 9.465}, "sites": [["Cr", "2a", 0, 0, 0], ["Sb", "2c", 0, 0.5, 0.25], ["O", "4e", 0, 0, 0.2099], ["O", "4f", 0, 0.5, 0.0434]], "relaxed_in": "r²SCAN+U (U = 1 eV on Cr)", "starting_structure": "a calculated one from the Materials Project"}, "values": {"refractive_index_at_long_wavelengths": 2.0, "electronic_permittivity": 4.0, "refractive_index_at_589_nm": 2.06, "refractive_index_at_589_nm_by_polarisation": {"across c": 2.06, "along c": 2.05}, "birefringence_at_long_wavelengths": 0.01, "birefringence_at_589_nm": 0.013, "abbe_number": 23, "onset_of_direct_absorption_at_1_per_μm_eV": 3.23, "onset_above_band_gap_eV": 0.19, "onset_of_direct_absorption_at_10_per_μm_eV": 4.26, "direct_absorption_at_589_nm_per_μm": 0, "efficiency_of_an_ideal_solar_cell_0.5_μm_thick_by_direct_absorption_percent": 2.4}, "ground_state": {"method": "r²SCAN+U", "program": "dft", "energy_above_hull_meV_per_atom": 104, "magnetic_order": "antiferromagnetic"}, "notes_on_the_results": {"notes": ["Every transition is moved up by 1.25 eV, which makes the least direct gap 3.21 eV, as in HSE06. The band gap in HSE06 is 3.04 eV, and without phonons nothing is absorbed between the two.", "The transition across r²SCAN+U's least direct gap is weak: its Kane energy 2|p|²/m is 0.33 eV, as a mean over polarisations (0.50 across c and 0.00 along c). That is summed over the 2 transitions within about 0.03 eV of the lowest. The first transition at that point whose mean Kane energy is 1 eV or more lies 1.07 eV higher.", "Some polarisation reaches 1 per μm at 3.22 eV, and at 4.84 eV all of them do, a spread of 1.62 eV. By axis, it is first reached at 3.22 eV across c and 4.84 eV along c.", "Up to 10 eV, the mean ε₂, smoothed by 0.1 eV, has peaks of 0.74 at 3.8 eV, 1.4 at 4.4 eV and 6.4 at 7.6 eV.", "Sunlight (AM1.5G) offers 1.7 mA/cm² above the band gap of 3.04 eV, of which a film 500 nm thick on a mirror, with no reflection at its front, absorbs 0.9 by direct transitions. With only the radiative loss of a perfect absorber with that gap, a film's efficiency would be 2.4%.", "The remaining notes are on the crystal's structure and ground state.", "The crystal lies 104 meV per atom above another structure of this formula, one built by analogy with a form of VSbO₄, in space group I4_1md."]}, "run_times": {"this_property": ["HSE06 single point (12 atoms, 64 k-points, spin-polarised): 23 s on 16 vCPUs (AMD EPYC).", "r²SCAN+U single point with independent-particle optics (12 atoms, 256 k-points, 128-point k-mesh for the optics, 97 bands, k·p interpolation between the k-points, spin-polarised): 82 s on 4 vCPUs (AMD EPYC).", "r²SCAN+U single point with independent-particle optics (12 atoms, 256 k-points, 1 k-point for the optics, 27 empty bands, spin-polarised): 38 s on 4 vCPUs (AMD EPYC).", "Together these used 14 vCPU-minutes."]}}